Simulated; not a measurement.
{"formula": "VS2", "space_group": "P-3m1", "property": "one free layer's structure and bands, and the energy to peel it off the crystal", "method": {"name": "r²SCAN+rVV10, with HSE06 for the gap that is marked so", "program": "dft", "known_error": "Layers with moments or a Hubbard U are all but untested against measurement, and in our tests of r²SCAN+rVV10 on others its exfoliation energies lay within the wide scatter of measurements for three crystals and 35% under the one measurement for a fourth, the gaps of 11 monolayers were on average a fifth narrower than tunnelling spectra give on a substrate (which itself narrows them), and the ionisation energies of three dichalcogenides were within 0.15 eV of the usual values on a substrate, so that with the narrow gaps their affinities came out 0.4 to 0.6 eV too large, while wide-gap BN's ionisation energy was 1.5 eV too small. Those tests were all without HSE06."}, "notes": ["The layer's values leave out spin–orbit coupling.", "The free layer keeps the order of spins that it has within the crystal, and no other was tried.", "The shortest contact between the crystal's layers is S–S.", "The layer was relaxed with about 14 Å of vacuum between its images, keeping its symmetry, and wasn't tested for distortions or unstable vibrations. Its cell is converged to about 0.3% by its stress, with any steps made between relaxations in fixed cells.", "The space group and the ground state are the bulk crystal's, as are the sizes of the errors in the later notes, though their warnings about the method hold for the layer too.", "The remaining notes are on the crystal's structure and ground state.", "A real form can lie above another if it is made at high pressure or temperature. DFT can also misrank two forms, as r²SCAN puts rutile above anatase, and hcp Co above bcc.", "r²SCAN+rVV10 can give a metal moments that are too large, or that the real one lacks, and can choose the wrong order."], "caution": "Some of these results are doubtful; see the notes after them.", "values": {"exfoliation_energy_meV_per_Å2": 23.7, "exfoliation_energy_meV_per_atom": 73, "layer_band_gap_eV": 0.1, "layer_gap_is_direct": false, "layer_least_direct_gap_within_one_spin_eV": 0.42, "layer_valence_top_at": "Γ", "layer_conduction_bottom_at": "M", "layer_band_gap_hse06_eV": 0.58, "layer_ionisation_energy_eV": 5.73, "layer_electron_affinity_eV": 5.63, "layer_magnetic_order": "ferromagnetic", "layer_net_moment_μB_per_formula_unit": 1.0, "layer_thickness_between_outermost_nuclei_Å": 2.85, "layer_strain_when_freed_percent": -0.3, "layer_spacing_in_the_crystal_Å": 5.75, "shortest_contact_between_layers_Å": 3.46}, "structure": {"free_layer": {"layer_group_in_its_standard_setting": "p-3m1", "cell": {"a": 3.248, "b": 3.248, "gamma": 120.0}, "columns": ["element", "x", "y", "height_Å", "moment_within_its_sphere_μB"], "atoms": [["V", 0.0, 0.0, 0.0, 1.05], ["S", 0.3333, 0.6667, -1.427, -0.11], ["S", 0.6667, 0.3333, 1.427, -0.11]], "relaxed_in": "r²SCAN+rVV10"}, "bulk_crystal": {"cell": {"a": 3.257, "c": 5.745}, "sites": [["V", "1a", 0, 0, 0], ["S", "2d", "1/3", "2/3", 0.2473]], "relaxed_in": "r²SCAN+rVV10", "starting_structure": "a calculated one from the Alexandria database"}}, "ground_state": {"method": "r²SCAN+rVV10", "program": "dft", "energy_above_hull_meV_per_atom": 27, "magnetic_order": "ferromagnetic", "kind_of_order_is_decided_in_this_method": false}, "notes_on_the_results": {"notes": ["Those differ slightly, which adds to the error of any difference between the runs, and can by itself fail a check.", "The edges of the layer's gap belong to opposite spins.", "Where the edges lie is less sure than the gap, since other valleys may come close.", "In HSE06, by the DFT code, at the same positions and without spin–orbit coupling, the layer's gap is 0.58 eV. The crystal's gap in HSE06 is 0.40 eV.", "r²SCAN can give a metal moments that the real one lacks, so the layer's may be false, and so may the gap that it has with them.", "The remaining notes are on the crystal's structure and ground state.", "The crystal's relaxation moved far from the starting structure.", "The crystal's relaxation began in space group C2/m with 3 atoms in the primitive cell, and ended within 0.03 Å of the higher symmetry of space group P-3m1.", "Another structure of this formula, one from the Materials Project in space group P6_3/mmc, lies 13 meV per atom below the crystal.", "The magnetic order is undecided, since the lowest states are too close to rank with confidence.", "The ground state's bands, in r²SCAN+rVV10, touch or overlap only slightly, and that functional can close a real gap."]}, "run_times": {"this_property": ["r²SCAN+rVV10 single point, 5 runs (3 atoms, 3,468 k-points, spin-polarised): 13 to 25 s each on 16 vCPUs (AMD EPYC), summing to 94 s.", "r²SCAN+rVV10 single point, 2 runs (3 atoms, spin-polarised, cell with vacuum): 8 s (100 k-points) and 11 s (289 k-points) on 4 vCPUs (AMD EPYC).", "r²SCAN+rVV10 relaxation in a fixed cell, 3 runs (3 atoms, 289 k-points, spin-polarised, cell with vacuum, 3 steps): 6 to 7 s each on 16 vCPUs (AMD EPYC), summing to 20 s.", "r²SCAN+rVV10 single point with band energies (3 atoms, 100 k-points, bands at 172 k-points, spin-polarised, cell with vacuum): 7 s on 16 vCPUs (AMD EPYC).", "r²SCAN+rVV10 single point with band energies (3 atoms, 100 k-points, bands at 54 k-points, spin-polarised, cell with vacuum): 13 s on 4 vCPUs (AMD EPYC).", "HSE06 single point with band energies, 6 runs (3 atoms, spin-polarised): from 17 s (98 k-points, bands at 4 k-points, cell with vacuum) to 35 s (256 k-points, bands at 3 k-points) on 16 vCPUs (AMD EPYC), summing to 2.3 min.", "PBEsol+U single point, 2 runs (3 atoms, 25 k-points, spin-polarised, cell with vacuum): 4 to 14 s each on 4 vCPUs (AMD EPYC).", "PBEsol+U search for the lowest filling of the orbitals, 2 runs (3 atoms, spin-polarised, light settings): 15 s (50 k-points) and 33 s (25 k-points, cell with vacuum) on 4 vCPUs (AMD EPYC).", "PBEsol+U single point, 7 runs (3 atoms, spin-polarised): from 5 s to 7 s (both of those: 50 k-points) on 4 vCPUs (AMD EPYC), summing to 42 s.", "Together these used 79 vCPU-minutes."]}}